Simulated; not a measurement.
{"formula": "Ti2Pd3Cu2", "space_group": "C2/m", "property": "orbital make-up of the electronic states", "method": {"name": "r²SCAN, with Löwdin's projections of the states", "program": "our DFT code", "known_error": "In our tests on 61 crystals, our DFT code and VASP agreed within 0.05 eV on a centre and 1 point on a share nine times in ten, but another choice of orbitals often changes a share by 10 to 60% of itself, and typically moves a centre by 0.1 eV, or by 0.3 for an early metal's d and 0.7 for a metal's p."}, "notes": ["Our DFT code projects the states on free atoms' orbitals, made orthogonal by Löwdin's method, and our own script averages over energy, so counts and shares are approximate.", "A shell's centre is the mean energy of the middle 80% of its filled states, over all its element's atoms, and its marks are the means around their 10% and 90% points. Its count includes its share of the bonds, so a formally empty shell has one too.", "Energies are from the Fermi level, and states are counted down to −12 eV, or −17 for Ti 3d. A shell may have gaps between its marks, so its centre is a mean and needn't be a level. Weight in a distant band can pull a mark far out, and the centre too.", "Densities of states are of both spins, and are converged to about 5%, except beside narrow peaks and in dips. Those at the Fermi level are averaged over about 0.1 eV, so beside a steep edge they take in its tail.", "The rest of the states lies in shells that aren't named, such as most elements' outer s, or in no orbital, as between the atoms. Most metals' empty p shells aren't projected on, so their neighbours' counts and shares take in part of that weight."], "structure": {"cell": {"a": 8.727, "b": 3.736, "c": 6.082, "beta": 95.02}, "sites": [["Ti", "4i", 0.4202, 0, 0.2742], ["Pd", "2a", 0, 0, 0], ["Pd", "4i", 0.2882, 0, 0.8377], ["Cu", "4i", 0.1363, 0, 0.4337]], "relaxed_in": "r²SCAN", "starting_structure": "a calculated one from the Alexandria database"}, "values": {"filled_shells": {"Ti 3d": {"electrons_per_atom": 2.8, "centre_eV": -2.35, "lower_mark_eV": -5.1, "upper_mark_eV": -0.4}, "Pd 4d": {"electrons_per_atom": 9.3, "centre_eV": -3.67, "lower_mark_eV": -5.4, "upper_mark_eV": -1.8}, "Cu 3d": {"electrons_per_atom": 9.7, "centre_eV": -3.24, "lower_mark_eV": -4.5, "upper_mark_eV": -2.1}}, "states_at_the_fermi_level_per_eV_per_atom": 0.53, "mean_states_per_eV_per_atom_in_ranges_from_the_fermi_level": {"−1.5 to 0 eV": 0.57, "−0.3 to 0 eV": 0.39, "0 to 0.3 eV": 0.6, "0 to 1.5 eV": 0.95}, "shares_at_the_fermi_level_percent": {"Ti 3d": 56, "Pd 4d": 11, "Cu 3d": 7, "the rest": 26}, "states_at_the_fermi_level_per_eV_per_atom_of_its_element": {"Ti 3d": 1.04, "Pd 4d": 0.14, "Cu 3d": 0.13}}, "ground_state": {"method": "r²SCAN", "program": "our DFT code", "energy_above_hull_meV_per_atom": 50, "magnetic_order": "none"}, "notes_on_the_results": {"notes": ["Within 1.5 eV of the Fermi level the density of states, per eV and atom and averaged over about 0.1 eV, is highest (1.53) at +1.35 eV. Within 1.5 eV of the Fermi level it is lowest (0.29) at −0.30 eV."]}, "run_times": {"this_property": ["Our DFT code, r²SCAN single point with density of states (7 atoms, 600 k-points, 3,971-point k-mesh for the density of states): 29 s on 16 vCPUs (AMD EPYC)."]}}